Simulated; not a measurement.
{"material": "amorphous Ta₉₃Hf₇ oxide", "family": "amorphous high-κ oxides", "design": {"base": "Ta", "second": "Hf", "second_percent": 7, "third": null, "third_percent": 0, "fourth": null, "fourth_percent": 0, "nitrogen": 0}, "nominal_atomic_percent": {"Hf": 2.02, "O": 71.14, "Ta": 26.84}, "method": "One cell of this glass, which learned potentials quenched from the melt and DFT then relaxed. One cell's values scatter about the glass's. Springs kept the hot anions from pairing. So fast a quench leaves more disorder than a real glass has, and the composition may really crystallise or unmix. VASP then calculated the cells in r²SCAN+rVV10 at one k-point, without spin. A cell counts as relaxed if no force is over 0.15 eV/Å. A learned potential proposes how the ions follow a strain or a field, and directions in which it slides are pinned. That can leave one cell's modulus a fifth too high. The moduli are Voigt's averages, an upper bound. Neighbours are counted within 1.32 times the cation's usual distance to its three nearest anions, and their means are over the cations. The mean bond length averages each kind of bond's median. The formation energy is from the elements' crystals and molecules, whose runs had their own cutoff and k-meshes, with no correction. The electrons' responses are plain r²SCAN's. The spectrum is of independent electrons on a finer mesh, with the empty bands raised by HSE06's shift. Tauc's line is fitted where α is 30,000 to 200,000 per cm, and no gap is given where it ends well below the cells' lowest transitions. The index is at 633 nm, from ε∞ in a finite field, with that spectrum's dispersion.", "check_against_measurements": {"summary": "Against measurements on dense films and bulk glasses of oxides and oxynitrides, this method's mean error, and its root-mean-square error in a change, were: density 1% low and 5% (45 cases); Young's modulus 18% low and 21% (29 cases); index 1% high and 3% (34 cases); dielectric constant κ 3% low and 37% (76 cases); Tauc gap 13% low and 23% (31 cases, and 1 with no value). Over amorphous materials of all sorts, they were 1% high and 2% for 50 bond lengths, and 1% high and 13% for 53 coordination numbers. No formation energy or thermal conductivity was compared.", "properties": {"density": {"bar": "met", "least_change_taken_as_resolved": "12%"}, "Young's modulus": {"bar": "missed, with an error in a change of 21% (23% among films), against a bar of 11% and 64% for predicting no change", "least_change_taken_as_resolved": "26%"}, "refractive index": {"bar": "missed, with an error in a change of 4.1% among films, against a bar of 3.5% and 19% for predicting no change", "least_change_taken_as_resolved": "7%"}, "dielectric constant κ": {"bar": "missed, with an error in a change of 37% (45% among films), against a bar of 15% and 90% for predicting no change", "least_change_taken_as_resolved": "57%"}, "Tauc gap": {"bar": "missed, with an error in a change of 23%, against a bar of 9% and 39% for predicting no change", "least_change_taken_as_resolved": "26%"}, "mean bond length": {"bar": "missed, with an error in a change of 2.7% among films, against a bar of 2% and 22% for predicting no change", "least_change_taken_as_resolved": "4%"}, "mean coordination number": {"bar": "missed, with an error in a change of 13% (15% among films), against a bar of 10% and 69% for predicting no change", "least_change_taken_as_resolved": "17%"}}}, "atoms_in_the_cell": {"Hf": 2, "O": 69, "Ta": 26}, "density_g_per_cm3": 8.148, "youngs_modulus_gpa": 140.551, "mean_coordination": 6.0, "mean_bond_length_angstrom": 1.994, "formation_energy_ev_per_atom": -3.111, "static_dielectric_constant": 22.595, "refractive_index": 2.193, "tauc_gap_ev": 4.633, "bulk_modulus_gpa": 103.414, "shear_modulus_gpa": 55.184, "electronic_dielectric_constant": 4.604, "hse06_gap_between_levels_at_gamma_ev": 4.522, "failures": [], "structure_from_the_learned_potential": {"cubic_cell_side_angstrom": 10.869, "positions_angstrom": {"Hf": [[1.704, 7.993, 6.163], [9.886, 3.676, 7.14]], "O": [[8.529, 4.625, 8.255], [2.944, 0.619, 8.451], [6.957, 0.718, 6.038], [3.159, 6.232, 6.2], [1.822, 1.534, 6.455], [6.043, 3.81, 5.026], [0.398, 4.296, 8.567], [0.031, 6.375, 3.631], [9.295, 4.695, 5.477], [10.762, 3.624, 0.556], [0.868, 3.681, 5.898], [10.082, 10.3, 8.311], [6.123, 8.192, 0.133], [8.377, 7.047, 4.105], [7.605, 8.761, 2.087], [4.181, 1.395, 10.749], [5.275, 2.071, 8.281], [2.521, 7.971, 1.874], [2.627, 3.395, 8.496], [2.765, 2.999, 3.478], [1.228, 1.525, 9.996], [4.96, 9.701, 6.515], [0.364, 7.95, 8.107], [5.323, 10.375, 9.296], [9.742, 0.285, 5.667], [9.655, 6.963, 1.248], [10.364, 1.737, 7.77], [1.639, 9.82, 9.619], [0.436, 8.965, 2.685], [2.986, 8.423, 7.659], [0.977, 7.185, 0.0], [8.919, 9.401, 0.144], [1.188, 0.386, 4.045], [1.809, 0.287, 1.497], [7.045, 5.847, 10.245], [3.748, 9.781, 0.961], [8.572, 7.571, 9.387], [5.222, 3.758, 1.996], [5.854, 6.759, 5.053], [4.421, 5.866, 0.928], [4.331, 1.35, 5.746], [6.611, 9.365, 4.428], [6.211, 1.204, 3.752], [10.396, 8.42, 5.544], [1.197, 9.978, 6.608], [6.101, 7.669, 8.186], [6.808, 0.48, 0.722], [7.004, 6.338, 1.86], [8.169, 3.991, 1.417], [0.109, 2.813, 3.36], [8.366, 2.482, 6.5], [8.01, 9.614, 7.256], [9.191, 10.448, 3.227], [5.921, 5.232, 7.295], [3.97, 10.453, 3.632], [9.419, 1.254, 1.222], [0.64, 6.158, 6.344], [2.2, 8.72, 4.441], [7.673, 1.042, 8.943], [4.996, 7.996, 2.688], [3.535, 3.829, 6.32], [3.717, 8.047, 9.915], [8.642, 6.935, 6.919], [1.818, 5.563, 2.08], [4.014, 5.294, 3.802], [2.269, 6.043, 8.671], [8.472, 2.656, 3.568], [6.34, 3.158, 10.495], [2.651, 3.69, 0.461]], "Ta": [[7.289, 6.014, 8.271], [1.005, 0.374, 7.905], [8.309, 10.497, 1.454], [9.787, 6.43, 5.146], [6.656, 7.726, 3.601], [0.64, 7.139, 1.967], [1.454, 2.318, 4.565], [1.84, 7.783, 9.361], [10.546, 10.071, 4.441], [3.688, 2.068, 7.359], [4.828, 5.264, 5.529], [4.484, 7.796, 0.877], [7.208, 2.363, 4.871], [7.996, 7.514, 0.515], [9.635, 2.906, 1.966], [5.356, 10.781, 4.926], [2.756, 0.182, 10.742], [3.366, 4.495, 2.182], [1.287, 3.374, 10.111], [8.573, 0.624, 7.348], [6.464, 4.597, 0.895], [9.345, 8.468, 7.932], [2.47, 9.722, 2.736], [4.807, 8.955, 8.212], [6.006, 1.333, 9.98], [2.021, 4.888, 7.165]]}}, "structure_relaxed_by_dft": {"cubic_cell_side_angstrom": 10.791, "positions_angstrom": {"Hf": [[1.643, 7.902, 6.151], [9.797, 3.639, 7.089]], "O": [[8.434, 4.521, 8.238], [2.96, 0.597, 8.413], [6.887, 0.703, 5.964], [3.081, 6.217, 6.102], [1.804, 1.517, 6.446], [6.053, 3.863, 4.928], [0.392, 4.298, 8.487], [0.087, 6.444, 3.689], [9.203, 4.583, 5.38], [10.693, 3.633, 0.536], [0.858, 3.655, 5.878], [9.981, 10.196, 8.24], [6.083, 8.159, 0.131], [8.317, 6.935, 4.03], [7.578, 8.698, 2.063], [4.203, 1.438, 10.697], [5.282, 2.052, 8.217], [2.508, 7.891, 1.925], [2.628, 3.367, 8.418], [2.8, 2.966, 3.428], [1.217, 1.533, 9.894], [4.916, 9.668, 6.493], [0.381, 7.877, 8.029], [5.28, 10.323, 9.295], [9.729, 0.275, 5.64], [9.576, 6.828, 1.244], [10.28, 1.728, 7.744], [1.603, 9.762, 9.54], [0.376, 8.985, 2.449], [2.968, 8.364, 7.589], [0.974, 7.111, 0.001], [8.897, 9.296, 0.114], [1.181, 0.456, 3.982], [1.815, 0.403, 1.45], [7.015, 5.824, 10.207], [3.674, 9.718, 0.959], [8.525, 7.486, 9.269], [5.196, 3.677, 1.993], [5.814, 6.78, 5.073], [4.397, 5.81, 0.917], [4.262, 1.364, 5.648], [6.585, 9.325, 4.375], [6.083, 1.22, 3.689], [10.166, 8.345, 5.672], [1.162, 9.899, 6.568], [6.059, 7.604, 8.142], [6.856, 0.516, 0.755], [6.928, 6.3, 1.875], [8.134, 3.963, 1.487], [0.159, 2.915, 3.365], [8.288, 2.448, 6.447], [7.901, 9.515, 7.167], [9.173, 10.314, 3.265], [5.806, 5.165, 7.278], [3.841, 10.24, 3.684], [9.514, 1.203, 1.215], [0.572, 6.084, 6.339], [1.733, 8.782, 4.39], [7.658, 1.015, 8.884], [4.948, 7.949, 2.688], [3.516, 3.809, 6.235], [3.7, 8.003, 9.844], [8.495, 6.785, 6.855], [1.773, 5.483, 2.073], [4.008, 5.305, 3.746], [2.292, 5.99, 8.623], [8.464, 2.461, 3.526], [6.356, 3.17, 10.399], [2.667, 3.683, 0.422]], "Ta": [[7.216, 5.932, 8.226], [0.984, 0.37, 7.886], [8.359, 10.41, 1.465], [9.668, 6.341, 5.139], [6.617, 7.666, 3.56], [0.627, 7.078, 1.957], [1.491, 2.317, 4.552], [1.831, 7.733, 9.296], [10.571, 9.932, 4.457], [3.696, 2.055, 7.303], [4.805, 5.255, 5.482], [4.452, 7.735, 0.886], [7.143, 2.342, 4.797], [7.963, 7.467, 0.473], [9.626, 2.877, 1.967], [5.293, 10.681, 4.868], [2.788, 0.239, 10.608], [3.356, 4.444, 2.161], [1.283, 3.393, 10.019], [8.504, 0.602, 7.251], [6.439, 4.57, 0.936], [9.272, 8.394, 7.774], [2.356, 9.715, 2.628], [4.779, 8.901, 8.188], [6.043, 1.342, 9.94], [2.005, 4.846, 7.113]]}}, "run_times": ["melt and quench on the learned potential PET-MAD-S 1.6 (with VASP's single points, to correct its pressure), 6 runs (97 atoms): 2,884 to 7,104 s each on 4 vCPUs (AMD EPYC, Intel Xeon).", "r²SCAN+rVV10 relaxation in VASP, 6 runs (97 atoms): 416 to 1,579 s each on 16 vCPUs (AMD EPYC, Intel Xeon).", "r²SCAN response to a field in VASP, 4 runs (97 atoms): 1,518 to 3,683 s each on 16 vCPUs (AMD EPYC).", "r²SCAN+rVV10 force constants in VASP, 4 runs (97 atoms): 563 to 816 s each on 16 vCPUs (AMD EPYC).", "r²SCAN+rVV10 elastic constants in VASP, with no result: 801 s on 16 vCPUs (Intel Xeon).", "HSE06 levels in VASP, 4 runs (97 atoms): 226 to 319 s each on 16 vCPUs (AMD EPYC, Intel Xeon).", "r²SCAN optical spectrum in VASP, 4 runs (97 atoms): 452 to 949 s each on 16 vCPUs (AMD EPYC, Intel Xeon).", "r²SCAN+rVV10 elastic constants in VASP, 5 runs (97 atoms): 601 to 1,226 s each on 16 vCPUs (AMD EPYC)."]}